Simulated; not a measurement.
{"formula": "Ba5Er8Zn4O21", "space_group": "I4/m", "property": "refractive index and optical absorption", "method": {"name": "r²SCAN by independent particles, moved to HSE06's gap, without excitons, local fields, phonons or spin–orbit coupling", "program": "our DFT code"}, "notes": ["The 4f electrons of Er are held in the core, so every transition from or to them is missing, and the real crystal can absorb light below these onsets.", "Coordinates of k are in the reciprocal axes of the conventional cell.", "The remaining notes are on the crystal's structure and ground state.", "Er is calculated as trivalent, with its 4f electrons held in the core, so their moment and levels are left out. Its PAW file is pslibrary's, regenerated with an added f projector that was set by agreement with VASP.", "The gap in r²SCAN is usually too narrow, but the 4f levels that are left out, above all Pr's and Tb's, can really lie inside a wide gap, and make the real one narrower still."], "values": {"refractive_index_at_long_wavelengths": 1.97, "electronic_permittivity": 3.9, "refractive_index_at_589_nm": 2.01, "refractive_index_at_589_nm_by_polarisation": {"across c": 2.01, "along c": 2.0}, "birefringence_at_long_wavelengths": 0.01, "birefringence_at_589_nm": 0.01, "abbe_number": 43, "onset_of_direct_absorption_at_1_per_μm_eV": 5.5, "onset_above_band_gap_eV": 0.57, "onset_of_direct_absorption_at_10_per_μm_eV": 6.07, "direct_absorption_at_589_nm_per_μm": 0, "efficiency_of_an_ideal_solar_cell_0.5_μm_thick_by_direct_absorption_percent": 0.0}, "structure": {"cell": {"a": 13.642, "c": 5.661}, "sites": [["Ba", "2a", 0, 0, 0], ["Ba", "8h", 0.1398, 0.4641, 0], ["Er", "8h", 0.168, 0.7525, 0], ["Er", "8h", 0.3577, 0.5881, 0], ["Zn", "8h", 0.0405, 0.2498, 0], ["O", "2b", 0, 0, 0.5], ["O", "8h", 0.0386, 0.6294, 0], ["O", "16i", 0.0482, 0.8226, 0.2502], ["O", "16i", 0.1481, 0.2574, 0.2481]], "relaxed_in": "r²SCAN", "starting_structure": "a measured one from the Crystallography Open Database"}, "ground_state": {"method": "r²SCAN", "program": "our DFT code", "energy_above_hull_meV_per_atom": 0, "magnetic_order_without_4f_moments": "none"}, "notes_on_the_results": {"notes": ["Every transition is moved up by 1.04 eV, which makes the least direct gap 4.99 eV, as in HSE06. The band gap in HSE06 is 4.93 eV, and without phonons nothing is absorbed between the two.", "The transition across r²SCAN's least direct gap, at the zone-boundary point k = (0.5, 0.5, 0), is forbidden or nearly so: its Kane energy 2|p|²/m is under 0.01 eV. The first transition at that point whose mean Kane energy is 1 eV or more lies 1.35 eV higher.", "Direct absorption that is under 1 per μm, but can still matter in a thick piece, begins at the least direct gap of 4.99 eV.", "Some polarisation reaches 1 per μm at 5.38 eV, and at 5.53 eV all of them do, a spread of 0.14 eV. By axis, it is first reached at 5.53 eV across c and 5.38 eV along c.", "Up to 12 eV, the mean ε₂, smoothed by 0.1 eV, has a peak of 5.4 at 9.2 eV.", "The onsets share the error of HSE06's gap. In our tests on crystals other than halides to which it gave 4 to 6 eV, HSE06 missed 14 measured band gaps by 0.4 eV on average, nearly always too narrow, and 28 edges of absorption by as much, either way."], "on_the_method": {"known_error": "We have no test with 4f electrons held in the core, and in our tests on 54 other crystals with direct gaps over 1.2 eV, it missed the refractive index measured below the gap by 3% on average."}}, "run_times": {"this_property": ["Our DFT code, HSE06 single point with band energies (38 atoms, 24 k-points, bands at 1 k-point): 6.1 min on 16 vCPUs (AMD EPYC).", "Our DFT code, r²SCAN single point with independent-particle optics, 2 runs (38 atoms, 45 k-points): 23 s (1 k-point for the optics, 130 empty bands) and 10 min (178 empty bands, k·p interpolation between the k-points) on 16 vCPUs (AMD EPYC).", "Together these used 4.4 vCPU-hours."]}}